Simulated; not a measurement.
{"formula": "La2FeIr2", "space_group": "Immm", "property": "relaxed structure and formation energy", "method": {"name": "r²SCAN", "program": "our DFT code", "known_error": "On magnetic metals in our tests, it missed measured formation enthalpies by 0.08 eV per atom and volumes by 2% on average. Its competing phases and elements may have used any of our builds. Put on one zero, their energies agreed within 0.13 meV per atom in nine of ten, but about one magnetic run in fifty ended in another state."}, "notes": ["A learned potential took the relaxation's first steps, and DFT finished it. No distortion of lower symmetry was looked for, except any that an order of spins or orbitals brings, so the crystal may be unstable against one.", "The values with spin–orbit coupling rest on a further run, with no atom moved and the spins started along c. All the others leave it out. In our tests on six compounds, our DFT code and VASP differed by 0.01 eV per atom on average in the coupling's effect on the formation energy.", "The hull is built from a list of measured and predicted phases of these elements, in the same method. Most of those were relaxed by a learned potential and then loosely by DFT, which in a few left the potential's cell as it was.", "In our tests the cohesive energies of 22 transition metals missed by 0.4 eV per atom on average, and a compound carries its elements' errors in proportion.", "The states at the Fermi level are averaged over about 0.1 eV.", "The formation energy is relative to double hcp La, ferromagnetic bcc Fe and fcc Ir.", "Our list of phases has no other structure of this formula, so none was compared.", "r²SCAN puts the magnetic metals Cr, Fe and Co too low in energy beside many of their compounds, so one that has been made can seem unstable, most of all where that element is among its competing phases. In our tests, the formation energies of CoSb, Co₂P, Zr₂Co, HfCo₂, FeGe, FeSi and Cr₃Si lay about 0.1 to 0.2 eV per atom above measured ones, but those of Pt's alloys with Cr or Fe (CrPt₃, FePt, FePt₃ and Fe₃Pt) lay about as far below.", "r²SCAN can give a metal moments that are too large, or that the real one lacks, and can choose the wrong order."], "structure": {"cell": {"a": 4.164, "b": 5.902, "c": 8.898}, "sites": [["La", "4i", 0, 0, 0.3039], ["Fe", "2b", 0, 0.5, 0.5], ["Ir", "4g", 0, 0.2464, 0]], "relaxed_in": "r²SCAN", "before_relaxation": {"source": "a calculated one from the Alexandria database", "space_group": "Immm", "cell": {"a": 4.186, "b": 5.818, "c": 8.963}, "sites": [["La", "4i", 0, 0, 0.3038], ["Fe", "2b", 0, 0.5, 0.5], ["Ir", "4g", 0, 0.2475, 0]]}}, "values": {"formation_energy_eV_per_atom": -0.577, "energy_above_hull_meV_per_atom": 63, "cohesive_energy_eV_per_atom": 5.93, "band_gap_eV": 0.0, "states_at_fermi_level_per_eV_per_atom": 0.67, "unenhanced_sommerfeld_coefficient_mJ_per_K2_per_mol_of_atoms": 1.57, "density_g_per_cm3": 10.9, "volume_Å3_per_atom": 21.87, "magnetic_order": "antiferromagnetic", "kind_of_order_is_decided_in_this_method": true, "net_moment_μB_per_formula_unit": 0.0, "formation_energy_with_spin_orbit_eV_per_atom": -0.566, "band_gap_with_spin_orbit_eV": 0.0, "states_at_fermi_level_with_spin_orbit_per_eV_per_atom": 0.65, "dimensions_of_bonding": 3, "is_polar": false, "nearest_neighbours_Å": {"Fe–Ir": 2.54, "La–Ir": 3.07}, "neighbours": {"La": "6 Ir (2 at 3.07 and 4 at 3.10 Å), 4 Fe (2 at 3.41 and 2 at 3.43 Å) and 5 La (1 at 3.49 and 4 at 3.74 Å)", "Fe": "4 Ir at 2.54 Å and 8 La (4 at 3.41 and 4 at 3.43 Å) [icosahedron]", "Ir": "2 Fe at 2.54 Å (110° apart), 2 Ir at 2.91 and 2.99 Å and 6 La (2 at 3.07 and 4 at 3.10 Å)"}, "lowest_mixture_of_other_formulas": [{"formula": "LaIr", "space_group": "P6_3/mmc", "share_of_atoms": 0.8, "formation_energy_eV_per_atom": -0.8, "structure_is_from": "Alexandria"}, {"formula": "Fe", "share_of_atoms": 0.2}], "energy_above_that_mixture_meV_per_atom": 63}, "run_times": {"relaxation_and_ground_state": ["The learned potential PET-OMat, first guess at the structure, which DFT may not use (5 atoms): 12 s on 4 vCPUs (AMD EPYC).", "Our DFT code, r²SCAN single point, 7 runs: from 6 s (5 atoms, 288 k-points, light settings) to 21 s (5 atoms, 864 k-points, spin-polarised) on 4 vCPUs (AMD EPYC), summing to 73 s.", "Our DFT code, r²SCAN single point, 4 runs (10 atoms, spin-polarised): from 7 s (144 k-points, light settings) to 24 s (432 k-points) on 16 vCPUs (AMD EPYC), summing to 46 s.", "Our DFT code, r²SCAN relaxation, 2 runs (spin-polarised): 11 s (5 atoms, 432 k-points, 6 steps) and 13 s (10 atoms, 175 k-points, 4 steps) on 16 vCPUs (AMD EPYC).", "Our DFT code, r²SCAN single point with band energies (10 atoms, 432 k-points, bands at 294 k-points, spin-polarised): 40 s on 16 vCPUs (AMD EPYC).", "Our DFT code, r²SCAN single point with density of states (10 atoms, 100 k-points, 800-point k-mesh for the density of states, spin-polarised): 23 s on 16 vCPUs (AMD EPYC).", "Our DFT code, r²SCAN+SOC single point with density of states (10 atoms, 100 k-points, 800-point k-mesh for the density of states): 88 s on 16 vCPUs (AMD EPYC).", "Together these used 65 vCPU-minutes."]}}